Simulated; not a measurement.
{"formula": "YScMg2Au4", "space_group": "R-3m", "property": "electric field gradients and quadrupole couplings", "method": {"name": "r²SCAN", "program": "dft", "known_error": "These runs use's own PAW data, which differ from the ground state's."}, "notes": ["The gradients are for atoms at rest. Vzz is the tensor's principal value of largest size. A coupling is the size of eQVzz/h, for the isotope's tabulated quadrupole moment Q (Stone, IAEA, INDC(NDS)-0833, 2021). A site's number counts its element's sites in the structure's order.", "Spin–orbit coupling is left out, which can move the gradients at and beside Au. In our tests it moved some heavy elements' by next to nothing, and Bi's in Bi₂Se₃ by over half."], "caution": "Some of these results are doubtful; see the notes after them.", "values": {"sites": {"Y": {"Vzz_1e21_V_per_m2": -1.02, "asymmetry": 0.0}, "Sc": {"Vzz_1e21_V_per_m2": -0.48, "asymmetry": 0.0, "isotope": "45Sc", "quadrupole_coupling_size_MHz": 2.53, "highest_NQR_line_MHz": 0.543}, "Mg": {"Vzz_1e21_V_per_m2": 0.45, "asymmetry": 0.0, "isotope": "25Mg", "quadrupole_coupling_size_MHz": 2.17, "highest_NQR_line_MHz": 0.652}, "Au1": {"Vzz_1e21_V_per_m2": 1.67, "asymmetry": 0.0, "Vzz_axis": "along c (along its bonds to Mg and Y)", "isotope": "197Au", "quadrupole_coupling_size_MHz": 22.1, "highest_NQR_line_MHz": 11.0}, "Au2": {"Vzz_1e21_V_per_m2": 4.08, "asymmetry": 0.0, "Vzz_axis": "along c (towards a neighbouring Sc)", "isotope": "197Au", "quadrupole_coupling_size_MHz": 54.0, "highest_NQR_line_MHz": 27.0}}}, "structure": {"cell": {"a": 4.742, "c": 23.989}, "sites": [["Y", "3a", 0, 0, 0], ["Sc", "3b", 0, 0, 0.5], ["Mg", "6c", 0, 0, 0.2469], ["Au", "6c", 0, 0, 0.1275], ["Au", "6c", 0, 0, 0.3835]], "relaxed_in": "r²SCAN", "starting_structure": "a calculated one from the Alexandria database"}, "ground_state": {"method": "r²SCAN", "program": "dft", "energy_above_hull_meV_per_atom": 6, "magnetic_order": "none"}, "notes_on_the_results": {"notes": ["At Au1, a coarser mesh of k-points changes the gradient by 8%.", "At Au2, a coarser mesh of k-points changes the gradient by 6%.", "By Löwdin's projections in the DFT code, Au1's d orbitals hold 9.70 electrons, and dxy + dx²−y² − (dxz + dyz)/2 − dz² is −0.01, with z along the axis of Vzz; Au2's d orbitals hold 9.68 electrons, and dxy + dx²−y² − (dxz + dyz)/2 − dz² is +0.01, with z along the axis of Vzz. These counts move charge from anions to cations, so they compare only between sites with like neighbours, and to about 0.03 electron. A positive imbalance makes Vzz more positive, but uneven p orbitals, which aren't counted, often outweigh it.", "The gradient at Au1 and Au2 is less sure than the known error says. Those of linear gold(I) were 11 to 38% too small, and those of square-planar gold(III) up to 1.9 mm/s off, most of all where the measured one is near zero.", "At Y, Sc and Mg, a coarser mesh of k-points may change the gradient by up to a quarter, or by 0.04 × 10²¹ V/m² where it is small."]}, "run_times": {"this_property": ["r²SCAN single point with electric field gradients (8 atoms, 2,916 k-points): 87 s on 4 vCPUs (Intel Xeon).", "r²SCAN single point with electric field gradients on a coarser k-mesh as a check (8 atoms, 1,323 k-points): 1.9 min on 4 vCPUs (Intel Xeon).", "r²SCAN single point (8 atoms, 784 k-points): 25 s on 4 vCPUs (AMD EPYC).", "Together these used 15 vCPU-minutes."]}}